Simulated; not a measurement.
{"formula": "Ti6Co5Ga", "space_group": "Immm", "property": "magnetocrystalline anisotropy and orbital moments", "method": {"name": "r²SCAN with spin–orbit coupling, in the projected form, by second variation, summed by tetrahedra", "program": "dft", "known_error": "On 20 ferromagnetic metals in our tests, given their measured structures and orders, it had the measured easy direction for 16 and the anisotropy constant within a factor of two for 10, but another order can reverse its sign. r²SCAN has no unique form for spins that can tilt. On 60 random magnets with small cells, in the DFT code but with smearing, older PAW data and coarser k-meshes, the spin–orbit part in its multicollinear form, which we trust less, differed from the projected form's by a median of 21%, and had the other sign for 6. In the projected form, second variation came within 10% of self-consistent runs for 56 of the 58 of those that had both."}, "notes": ["The anisotropy is for 0 K, and includes the dipolar energy. We haven't tested the orbital moments against measurements.", "An element's sites are numbered as they come in the structure.", "The remaining notes are on the crystal's structure and ground state.", "r²SCAN puts the magnetic metals Cr, Fe and Co too low in energy beside many of their compounds, so one that has been made can seem unstable, most of all where that element is among its competing phases.", "r²SCAN can give a metal moments that are too large, or that the real one lacks, and can choose the wrong order."], "caution": "Some of these results are doubtful; see the notes after them.", "structure": {"cell": {"a": 4.261, "b": 6.057, "c": 12.786}, "sites": [["Ti", "4g", 0, 0.24, 0], ["Ti", "8l", 0, 0.2543, 0.3299], ["Co", "2b", 0, 0.5, 0.5], ["Co", "4i", 0, 0, 0.1671], ["Co", "4j", 0.5, 0, 0.3363], ["Ga", "2c", 0.5, 0.5, 0]], "relaxed_in": "r²SCAN", "starting_structure": "a calculated one from the Alexandria database"}, "values": {"anisotropy_constant_MJ_per_m3": 0.004, "anisotropy_energy_meV_per_magnetic_atom": 0.0008, "easy_axis": "c", "hard_axis": "a", "direction_is_clear_of_the_k_point_error": false, "spin_magnetisation_T": 0.38, "orbital_moments_μB": {"spins along c": {"Ti1": -0.005, "Ti2": -0.012, "Co1": 0.048, "Co2": 0.042, "Co3": 0.048}, "spins along b": {"Ti1": -0.01, "Ti2": -0.01, "Co1": 0.044, "Co2": 0.042, "Co3": 0.049}}}, "ground_state": {"method": "r²SCAN", "program": "dft", "energy_above_hull_meV_per_atom": 32, "magnetic_order": "ferromagnetic"}, "notes_on_the_results": {"notes": ["Spin–orbit coupling is added to the collinear state by second variation. In r²SCAN the spin moments within atomic spheres are Ti1 −0.17, Ti2 −0.20, Co1 1.54, Co2 1.41, Co3 1.56, Ga 0.05 μB.", "The easiest direction comes out as c. Spins along b cost 0.0008 meV per magnetic atom more, and along a, the hardest, 0.0041. The barrier between the first two is K = 0.0040 MJ/m³, to within about 0.0020 from the k-points and how they are summed. K is too near its error, so which direction is easier isn't settled.", "In meV per magnetic atom, the energy along b less that along c is made of +0.0014 from spin–orbit coupling in second variation with smearing, −0.0007 from removing the smearing and +0.0001 from the dipolar fields between the atoms (without a sample's shape). Half the change in each element's spin–orbit energy is Ti +0.0002, Co +0.0011, Ga +0.0002. That splits what two elements cause together equally between them, and would add up to the first part if second order were exact.", "Orbital moments are means over a site's atoms, projected on orthogonalised (Löwdin) atomic orbitals, in second variation, and positive where parallel to the atom's spin.", "The anisotropy field 2|K|/M would be 0.0268 T and the hardness 0.19, but no field, magnetic hardness or energy product is given as a value, since K's sign isn't settled.", "The dipolar part is summed over the spin density of the run without spin–orbit coupling. It leaves out each atom's field on itself, taking an atom to be all the points that lie nearest to it.", "In its projected form, r²SCAN sees the spin density only along the direction that is being tested, so a tilt of the spins away from that direction has no exchange field.", "The finest k-mesh has 1,944 points. The directions' energies are summed on it by tetrahedra, which have no smearing but converge more slowly with the k-mesh. The density, the spin and orbital moments and the elements' shares have a Gaussian smearing of 0.1 eV. The PAW data and the cutoff, of 561 eV, are the defaults of the DFT code."]}, "run_times": {"this_property": ["r²SCAN single point (12 atoms, 243 k-points, spin-polarised): 64 s on 4 vCPUs (Intel Xeon).", "NumPy and SciPy, dipolar sum over the spin density: 12 s on 4 vCPUs (Intel Xeon).", "r²SCAN single point with force-theorem magnetic anisotropy, continued from the converged state (12 atoms, 243 k-points, 1,944-point k-mesh for the non-self-consistent bands, spin-polarised): 14 min on 4 vCPUs (Intel Xeon).", "Together these used 60 vCPU-minutes."]}}